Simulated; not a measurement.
{"formula": "CsAcGeO4", "space_group": "P2_1/m", "property": "relaxed structure and formation energy", "method": {"name": "r²SCAN", "program": "dft", "known_error": "On oxides and halides in our tests, it missed measured formation enthalpies by 0.07 eV per atom and volumes by 1% on average."}, "notes": ["A learned potential took the relaxation's first steps, and DFT finished it. No distortion of lower symmetry was looked for, except any that an order of spins or orbitals brings, so the crystal may be unstable against one.", "The values with spin–orbit coupling rest on a further run, with no atom moved. All the others leave it out.", "The hull is built from a list of measured and predicted phases of these elements, in the same method. Most of those were relaxed by a learned potential and then loosely by DFT, which in a few left the potential's cell as it was.", "A label such as O1 counts that element's sites, in the structure's order.", "The formation energy is relative to bcc Cs, fcc Ac, diamond Ge and O₂ molecules.", "Our list of phases has no other structure of this formula, so none was compared.", "Actinium has no stable isotope, so this crystal is radioactive.", "The gap in r²SCAN is typically 20 to 30% too narrow, by our tests."], "values": {"formation_energy_eV_per_atom": -2.56, "energy_above_hull_meV_per_atom": 34, "cohesive_energy_eV_per_atom": 5.34, "band_gap_eV": 4.35, "gap_is_direct": true, "least_direct_gap_eV": 4.35, "density_g_per_cm3": 5.72, "volume_Å3_per_atom": 20.58, "magnetic_order": "none", "formation_energy_with_spin_orbit_eV_per_atom": -2.558, "band_gap_with_spin_orbit_eV": 4.35, "least_direct_gap_with_spin_orbit_eV": 4.35, "dimensions_of_bonding": 3, "is_polar": false, "nearest_neighbours_Å": {"Ge–O": 1.75, "Ac–O": 2.51, "Cs–O": 3.16}, "neighbours": {"Cs": "8 O at 3.16 to 3.55 Å", "Ac": "8 O (6 at 2.51 to 2.66 and 2 at 3.18 Å) and 2 Ge at 3.19 and 3.27 Å", "Ge": "4 O (1 at 1.75, 2 at 1.77 and 1 at 1.78 Å) [GeO₄ tetrahedron, angles 102 to 117°]", "O1": "1 Ge at 1.75 Å, 1 Ac at 2.55 Å and 3 Cs (2 at 3.17 and 1 at 3.23 Å)", "O2": "1 Ge at 1.78 Å, 3 Ac (1 at 2.56 and 2 at 3.18 Å) and 1 Cs at 3.16 Å", "O3": "1 Ge at 1.77 Å, 2 Ac at 2.51 and 2.66 Å and 2 Cs at 3.25 and 3.55 Å"}, "shortest_distances_of_other_pairs_Å": {"Cs–Ge": 3.74}, "lowest_mixture_of_other_formulas": [{"formula": "Ac2GeO5", "space_group": "P2_1/c", "share_of_atoms": 0.571, "formation_energy_eV_per_atom": -3.121, "structure_is_by_analogy": true}, {"formula": "Cs2GeO3", "space_group": "P2_1/c", "share_of_atoms": 0.429, "formation_energy_eV_per_atom": -1.891, "structure_is_from": "the Materials Project"}], "energy_above_that_mixture_meV_per_atom": 34}, "structure": {"cell": {"a": 6.216, "b": 5.932, "c": 8.124, "beta": 105.91}, "sites": [["Cs", "2e", 0.2093, 0.25, 0.4316], ["Ac", "2e", 0.2673, 0.25, 0.9457], ["Ge", "2e", 0.7341, 0.25, 0.8348], ["O", "2e", 0.9095, 0.25, 0.6996], ["O", "2e", 0.9126, 0.25, 0.047], ["O", "4f", 0.4496, 0.5185, 0.1816]], "relaxed_in": "r²SCAN", "before_relaxation": {"source": "a calculated one from the Alexandria database", "space_group": "P2_1/m", "cell": {"a": 6.256, "b": 6.072, "c": 8.221, "beta": 105.58}, "sites": [["Cs", "2e", 0.199, 0.25, 0.4248], ["Ac", "2e", 0.2733, 0.25, 0.9482], ["Ge", "2e", 0.7422, 0.25, 0.8381], ["O", "2e", 0.9198, 0.25, 0.7033], ["O", "2e", 0.9221, 0.25, 0.0492], ["O", "4f", 0.4435, 0.5214, 0.1769]]}}, "notes_on_the_results": {"notes": ["Through its 8 O, Ac shares edges with 4 Ac and 4 Ge, and corners with 2 Ac. Through its 4 O, Ge shares edges with 4 Ac. That count leaves out Cs.", "No moments survive from a start with parallel spins.", "The band gap is direct, at Γ. The valence bands are as high at the zone-boundary point k = (0, 0, 0.5), to within 0.01 eV. Here k is in the reciprocal axes of the conventional cell."]}, "run_times": {"relaxation_and_ground_state": ["The learned potential PET-MAD, first guess at the structure, which DFT may not use (14 atoms): 17 s on 4 vCPUs (AMD EPYC).", "r²SCAN single point, 2 runs (14 atoms): 22 s (24 k-points) and 81 s (36 k-points, spin-polarised) on 4 vCPUs (Intel Xeon).", "r²SCAN single point (14 atoms, 150 k-points): 6 s on 16 vCPUs (AMD EPYC).", "r²SCAN relaxation (14 atoms, 36 k-points, 9 steps): 70 s on 16 vCPUs (Intel Xeon).", "r²SCAN single point with band energies (14 atoms, 36 k-points, bands at 92 k-points): 15 s on 16 vCPUs (Intel Xeon).", "r²SCAN single point with band energies (14 atoms, 36 k-points, bands at 20 k-points): 33 s on 4 vCPUs (Intel Xeon).", "r²SCAN+SOC single point with band energies (14 atoms, 24 k-points, bands at 12 k-points): 22 s on 16 vCPUs (AMD EPYC).", "Together these used 40 vCPU-minutes."]}}